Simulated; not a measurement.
{"material": "amorphous SiO₂/largely crystalline HfO₂ with an oxide layer of 50% La and 50% Pm", "family": "dipole layers between amorphous silica and largely crystalline hafnia", "design": {"dopant": "La", "codopant": "Pm", "share": 50}, "added_cations_1e14_per_cm2": {"La": 3.63, "Pm": 3.63}, "method": "Learned potentials made this structure. NEP89 quenched the two films, and PET-MAD relaxed them, and then, with every mass set to 25 u, melted the middle of the stack at 5000 K, held it at 3200 K for 4.5 ps, cooled it to 1400 K in 9 ps and then to 100 K, and relaxed it. r²SCAN in our DFT code at 500 eV (PAW, Γ point, dipole correction) then relaxed it for up to 12 steps, towards 0.12 eV/Å. Atoms tagged 0 stayed where the potentials put them, and those tagged 2 moved as one body. The undoped stacks' and crystalline oxides' values were calculated beforehand in our DFT code, with the same PAW files. A threshold shift is the vacuum step of a blank, which is the same stack with a layer of HfO₂, less this stack's. The learned potential is poor for open 4f shells, so it melted La in place of Pm, and only the DFT relaxation tells the two apart. There Pm is trivalent, with its 4f electrons held in the core, so their levels are left out of the gap.", "check_against_measurements": "This method missed its check: for six elements, differences between mean shifts were 0.32 V off, where 0.25 was allowed and predicting no change gives 0.44. That supports a large change's direction, and not its size. The other quantities are unchecked. No measured shift was compared for Pm.", "limits": "There is no silicon channel, gate metal or fixed charge, and the layer was put at the interface by hand. The potentials have no explicit long-range electrostatics. PET-MAD's energies favour large dipoles more than r²SCAN's do, so it probably exaggerates differences between layers. The slab's free faces can set its gap. The melt's height is fixed by an assumed volume for each oxide, which the added thickness mostly repeats.", "note": "This is one small glass. Its step scatters from glass to glass by 0.6 to 1.2 V, depending on the layer, so only the mean of many is a prediction. A state's shares are as our DFT code divides it among the atoms, and another division would give other shares.", "caution": "Some of these results are doubtful; see the notes after them.", "zero_of_the_shifts": "The blank only adds HfO₂ to HfO₂, which should shift nothing, yet its vacuum step lies 0.26 ± 0.05 V from that of the stack with no layer, for an unknown cause. So the zero of these shifts is unsure by about that much, and those from the blank were mostly more negative than the measured ones.", "threshold_shift_of_all_cells_V": {"mean": -0.675, "standard_error": 0.064, "cells": 128, "mean_from_the_stack_with_no_layer": -0.411}, "r2SCAN": {"vacuum_step_hafnia_less_silica_eV": -1.652, "slab_gap_eV": 3.331, "highest_filled_state_shares": {"Si": 0.0, "O": 0.94, "Hf": 0.03, "Pm": 0.01, "La": 0.02}, "lowest_empty_state_shares": {"Si": 0.0, "O": 0.39, "Hf": 0.48, "Pm": 0.0, "La": 0.13}, "threshold_shift_V": 0.69, "largest_force_left_eV_per_angstrom": 0.063, "dopants": {"La": {"effective_coordination_number": 5.65, "oxygen_bond_angstrom": 2.436, "share_of_its_oxygens_on_Si": 0.19, "share_of_its_oxygens_on_Hf": 0.81}, "Pm": {"effective_coordination_number": 5.14, "oxygen_bond_angstrom": 2.347, "share_of_its_oxygens_on_Si": 0.33, "share_of_its_oxygens_on_Hf": 0.67}}, "Si_O_Si_bridges": 43, "oxygens_on_one_Si": 10, "O_O_bonds": 0}, "structure_from_the_learned_potentials": {"cell_angstrom": [10.5, 10.5, 29.0], "elements": "Si O Si O O Si Si O Si O O O O Si O Si O O O O Si O Si O O Si Si Si O O O O Si O O Si O O O Si O O O Si O Si O O O O O O O Si Si O O O O O O O Si Si Si O Si O O Si O O Hf Hf Hf Hf Hf O O O Hf Hf O Hf Hf O O O O O O Hf O O O O O O Hf Hf O Hf O O O O O O Hf O O O Hf O Hf O Hf Hf O O O O O Hf O Hf O O O O O Hf Hf O Hf Hf O O O O O O O O O O O Pm O O O La Pm O O La O O O Pm La O Pm La", "tags": "11110010100100000000010111100001010100101010001010110011000111111111001122212222211122112112121211111212111212122212112122121212122112212111212211111111111111111111", "positions_angstrom": [[6.946, 4.763, 8.911], [4.863, 1.092, 14.196], [0.675, 1.841, 11.027], [7.51, 1.097, 12.87], [0.617, 8.298, 5.592], [5.634, 7.336, 8.273], [3.161, 4.356, 13.099], [6.863, 6.361, 8.722], [9.734, 8.341, 11.387], [8.092, 10.269, 7.669], [0.619, 5.64, 5.728], [5.171, 8.177, 9.55], [3.835, 1.949, 5.102], [0.667, 4.243, 6.558], [4.625, 6.351, 7.447], [8.202, 0.136, 6.074], [4.425, 3.103, 7.343], [7.179, 9.641, 5.262], [0.771, 4.534, 8.156], [8.822, 2.155, 8.303], [4.677, 1.736, 8.182], [5.513, 4.302, 9.582], [8.435, 2.931, 6.936], [2.426, 9.923, 9.805], [8.639, 7.167, 10.943], [4.244, 4.966, 10.435], [4.15, 10.38, 13.376], [1.352, 7.004, 6.188], [7.817, 1.752, 5.951], [5.42, 7.312, 5.101], [9.778, 3.491, 6.236], [10.414, 9.028, 10.074], [3.579, 0.453, 5.745], [4.303, 5.242, 13.886], [2.006, 3.444, 6.125], [3.23, 0.587, 10.629], [9.753, 10.49, 5.594], [1.272, 7.04, 7.822], [3.732, 3.916, 11.622], [5.799, 8.831, 5.667], [4.284, 10.425, 11.696], [2.869, 7.014, 5.64], [0.726, 3.447, 10.979], [7.788, 0.97, 8.717], [6.238, 1.427, 8.506], [0.658, 9.84, 6.09], [8.107, 4.632, 10.074], [2.009, 0.063, 5.535], [0.761, 6.002, 10.324], [0.725, 9.852, 7.699], [7.983, 0.617, 10.262], [8.663, 9.429, 12.036], [3.978, 0.544, 7.323], [3.627, 3.347, 5.948], [0.665, 4.951, 11.569], [0.467, 1.105, 9.594], [5.976, 8.555, 7.26], [4.214, 4.76, 5.349], [7.401, 4.099, 7.459], [4.674, 6.261, 11.257], [0.263, 7.94, 12.522], [3.93, 1.648, 9.628], [8.399, 5.598, 11.354], [1.526, 5.773, 8.899], [8.52, 0.552, 11.795], [7.134, 5.626, 12.359], [0.885, 10.054, 9.273], [9.682, 5.093, 12.207], [4.566, 9.791, 5.184], [4.319, 6.324, 5.844], [9.988, 1.273, 11.982], [3.016, 5.293, 9.37], [6.804, 4.326, 22.368], [9.391, 2.573, 23.466], [4.141, 9.575, 23.459], [5.341, 2.314, 19.334], [9.394, 9.572, 23.464], [8.244, 0.826, 23.892], [5.395, 6.074, 21.883], [2.673, 6.075, 22.079], [1.557, 4.326, 22.37], [6.276, 6.159, 19.332], [4.36, 5.96, 19.163], [8.436, 2.517, 19.959], [9.39, 6.072, 23.466], [5.435, 4.328, 23.843], [1.831, 0.513, 20.17], [1.05, 1.245, 16.944], [0.185, 7.828, 23.832], [1.599, 8.262, 20.168], [8.715, 2.083, 16.419], [1.558, 7.826, 22.362], [6.451, 7.692, 17.809], [8.243, 4.326, 23.894], [7.265, 2.647, 18.388], [0.184, 4.321, 23.84], [0.722, 6.134, 18.331], [4.721, 0.38, 19.341], [3.966, 4.634, 17.764], [1.864, 7.758, 17.565], [9.157, 5.084, 16.085], [6.806, 7.821, 22.364], [6.744, 6.805, 15.067], [2.67, 2.578, 22.082], [6.518, 7.979, 20.246], [3.58, 8.606, 18.384], [2.597, 3.336, 14.211], [0.146, 2.568, 21.884], [6.265, 5.22, 14.095], [7.925, 6.072, 22.072], [7.001, 0.989, 20.261], [5.392, 2.584, 21.883], [6.808, 0.826, 22.364], [2.67, 9.576, 22.071], [3.276, 9.624, 20.006], [5.434, 0.827, 23.831], [6.529, 9.53, 18.748], [10.287, 9.456, 19.784], [8.244, 7.818, 23.892], [9.8, 1.136, 19.29], [7.92, 2.577, 22.078], [2.994, 7.829, 23.889], [6.803, 4.193, 20.283], [4.141, 2.577, 23.469], [9.345, 7.814, 20.085], [1.555, 0.825, 22.365], [2.203, 3.69, 17.1], [2.994, 0.824, 23.89], [3.062, 6.206, 16.701], [0.143, 9.577, 21.878], [5.435, 7.826, 23.835], [7.713, 3.953, 16.841], [9.726, 0.487, 17.126], [2.994, 4.329, 23.9], [4.143, 6.076, 23.468], [9.877, 5.949, 19.693], [5.393, 9.571, 21.876], [6.015, 10.073, 16.858], [1.759, 5.222, 12.754], [4.744, 2.572, 17.384], [0.15, 6.071, 21.885], [3.629, 3.394, 19.495], [0.184, 0.821, 23.838], [7.917, 9.573, 22.082], [2.134, 1.369, 11.539], [2.579, 8.821, 15.981], [4.948, 8.987, 13.69], [0.989, 5.056, 15.662], [9.94, 3.892, 19.743], [8.46, 9.702, 18.361], [5.989, 4.979, 17.395], [0.837, 9.103, 14.432], [5.893, 8.069, 11.576], [6.806, 3.592, 15.067], [2.621, 10.49, 13.866], [7.034, 0.961, 15.055], [0.432, 7.274, 15.897], [0.46, 9.255, 17.921], [8.266, 5.762, 18.517], [4.795, 8.103, 16.066], [8.598, 7.416, 16.65], [9.238, 9.838, 15.574], [3.124, 1.683, 15.79], [1.398, 2.563, 18.981]]}, "structure_after_r2SCAN": {"cell_angstrom": [10.5, 10.5, 29.0], "elements": "Si O Si O O Si Si O Si O O O O Si O Si O O O O Si O Si O O Si Si Si O O O O Si O O Si O O O Si O O O Si O Si O O O O O O O Si Si O O O O O O O Si Si Si O Si O O Si O O Hf Hf Hf Hf Hf O O O Hf Hf O Hf Hf O O O O O O Hf O O O O O O Hf Hf O Hf O O O O O O Hf O O O Hf O Hf O Hf Hf O O O O O Hf O Hf O O O O O Hf Hf O Hf Hf O O O O O O O O O O O Pm O O O La Pm O O La O O O Pm La O Pm La", "tags": "11110010100100000000010111100001010100101010001010110011000111111111001122212222211122112112121211111212111212122212112122121212122112212111212211111111111111111111", "positions_angstrom": [[6.921, 4.759, 8.892], [4.705, 0.961, 14.041], [0.644, 1.798, 11.038], [7.448, 1.001, 12.855], [0.617, 8.298, 5.592], [5.634, 7.336, 8.273], [3.008, 4.183, 12.977], [6.863, 6.361, 8.722], [9.661, 8.283, 11.29], [8.092, 10.269, 7.669], [0.619, 5.64, 5.728], [5.152, 8.119, 9.57], [3.835, 1.949, 5.102], [0.667, 4.243, 6.558], [4.625, 6.351, 7.447], [8.202, 0.136, 6.074], [4.425, 3.103, 7.343], [7.179, 9.641, 5.262], [0.771, 4.534, 8.156], [8.822, 2.155, 8.303], [4.677, 1.736, 8.182], [5.486, 4.32, 9.575], [8.435, 2.931, 6.936], [2.374, 9.88, 9.779], [8.538, 7.13, 10.87], [4.194, 4.943, 10.422], [4.095, 10.19, 13.237], [1.352, 7.004, 6.188], [7.817, 1.752, 5.951], [5.42, 7.312, 5.101], [9.778, 3.491, 6.236], [10.337, 8.982, 9.992], [3.579, 0.453, 5.745], [4.176, 4.883, 13.869], [2.006, 3.444, 6.125], [3.202, 0.536, 10.579], [9.753, 10.49, 5.594], [1.272, 7.04, 7.822], [3.62, 3.818, 11.503], [5.799, 8.831, 5.667], [4.26, 10.301, 11.589], [2.869, 7.014, 5.64], [0.669, 3.407, 10.983], [7.788, 0.97, 8.717], [6.238, 1.427, 8.506], [0.658, 9.84, 6.09], [8.104, 4.576, 10.017], [2.009, 0.063, 5.535], [0.706, 5.974, 10.291], [0.725, 9.852, 7.699], [7.99, 0.614, 10.255], [8.635, 9.37, 11.989], [3.978, 0.544, 7.323], [3.627, 3.347, 5.948], [0.596, 4.928, 11.529], [0.418, 1.074, 9.604], [5.976, 8.555, 7.26], [4.214, 4.76, 5.349], [7.401, 4.099, 7.459], [4.6, 6.165, 11.364], [0.203, 7.794, 12.368], [3.913, 1.62, 9.613], [8.351, 5.553, 11.287], [1.509, 5.78, 8.89], [8.49, 0.499, 11.794], [7.053, 5.565, 12.234], [0.836, 10.032, 9.268], [9.616, 5.071, 12.172], [4.566, 9.791, 5.184], [4.319, 6.324, 5.844], [9.961, 1.22, 12.0], [3.005, 5.338, 9.352], [6.59, 3.806, 22.003], [9.177, 2.052, 23.102], [3.927, 9.055, 23.095], [5.137, 1.851, 18.9], [9.179, 9.052, 23.099], [8.03, 0.306, 23.527], [5.181, 5.553, 21.519], [2.459, 5.554, 21.714], [1.343, 3.806, 22.006], [6.073, 5.678, 18.975], [4.146, 5.5, 18.876], [8.22, 2.021, 19.593], [9.176, 5.551, 23.101], [5.221, 3.808, 23.478], [1.652, 0.002, 19.826], [0.946, 0.738, 16.552], [-0.03, 7.307, 23.468], [1.446, 7.763, 19.78], [8.719, 1.82, 16.215], [1.343, 7.306, 21.998], [6.28, 7.239, 17.519], [8.029, 3.806, 23.53], [7.058, 2.146, 18.0], [-0.03, 3.801, 23.476], [0.559, 5.66, 17.967], [4.522, -0.058, 19.047], [3.771, 4.233, 17.431], [1.751, 7.332, 17.284], [9.074, 4.773, 15.734], [6.592, 7.3, 22.0], [6.531, 6.51, 14.872], [2.456, 2.057, 21.718], [6.35, 7.481, 19.927], [3.506, 8.138, 18.082], [2.291, 3.119, 13.95], [-0.068, 2.047, 21.52], [6.136, 4.932, 13.889], [7.711, 5.551, 21.708], [6.844, 0.448, 19.891], [5.178, 2.063, 21.518], [6.594, 0.305, 22.0], [2.456, 9.056, 21.706], [3.148, 9.137, 19.698], [5.219, 0.307, 23.467], [6.388, 9.076, 18.494], [10.111, 8.973, 19.416], [8.03, 7.298, 23.527], [9.636, 0.65, 18.96], [7.706, 2.057, 21.713], [2.78, 7.309, 23.525], [6.629, 3.67, 19.923], [3.927, 2.057, 23.104], [9.186, 7.302, 19.696], [1.341, 0.305, 22.0], [1.983, 3.283, 16.79], [2.78, 0.304, 23.526], [2.897, 5.794, 16.407], [-0.071, 9.056, 21.514], [5.221, 7.306, 23.471], [7.691, 3.654, 16.615], [9.596, 0.115, 16.837], [2.779, 3.808, 23.535], [3.928, 5.556, 23.104], [9.717, 5.448, 19.318], [5.179, 9.051, 21.511], [5.886, 9.648, 16.626], [1.698, 5.194, 12.709], [4.497, 2.087, 16.98], [-0.064, 5.55, 21.521], [3.452, 2.932, 19.138], [-0.03, 0.3, 23.474], [7.703, 9.052, 21.718], [2.12, 1.327, 11.507], [2.51, 8.4, 15.731], [4.967, 8.845, 13.579], [0.833, 4.748, 15.42], [9.752, 3.382, 19.351], [8.313, 9.217, 18.054], [5.798, 4.493, 17.161], [0.757, 8.85, 14.306], [5.89, 7.902, 11.569], [6.744, 3.343, 14.865], [2.557, 10.22, 13.708], [6.802, 0.754, 14.994], [0.325, 6.939, 15.623], [0.312, 8.828, 17.573], [8.092, 5.247, 18.149], [4.691, 7.793, 15.841], [8.49, 7.135, 16.335], [9.021, 9.478, 15.33], [2.854, 1.474, 15.42], [1.25, 2.075, 18.641]]}, "notes_on_the_results": {"known_limit": "Where our DFT code holds a lanthanide's 4f shell in the core, it uses pslibrary's PAW files with an added f projector. That projector was set by agreement with VASP, so a repeat in VASP isn't wholly independent. "}, "run_times": ["melt and quench of 2 cells with the learned potential PET-MAD, 64 runs (164 atoms): 2,078 to 4,706 s each on 4 vCPUs (AMD EPYC, Intel Xeon).", "r²SCAN relaxation in our DFT code, 128 runs (164 atoms): 149 to 1,070 s each on 16 vCPUs (AMD EPYC, Intel Xeon).", "HSE06 single point in our DFT code, 4 runs (164 atoms): 526 to 915 s each on 16 vCPUs (AMD EPYC, Intel Xeon)."]}